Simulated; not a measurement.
{"formula": "SrCa2Bi2", "space_group": "P-3m1", "property": "dielectric response", "method": {"name": "r²SCAN perturbation theory for the field, and r²SCAN+rVV10 finite displacements for the vibrations, at 0 K", "program": "dft", "known_error": "In our tests against measurements, in r²SCAN, electronic permittivities of main-group and closed-shell compounds were typically 4% too high (65 crystals), and static ones under 20 were 4% off (85, mostly measured at room temperature)."}, "notes": ["In our tests on crystals that have gaps under 1.5 eV and no Pb or Bi, the electronic permittivity was up to 40% off.", "The indices and the reflectance, at normal incidence, hold well below the gap and above the vibrations, and the polarisability is by Clausius and Mossotti's relation. A single permittivity is a mean over directions, and the single index and the reflectance follow from the mean electronic permittivity. The principal indices are listed lowest first, and the birefringence is their spread.", "Tensors have x along a and y in the plane of a and b, and a Born tensor is that of the atom at its site's listed position, with a row for each direction of the field.", "The listed frequencies are harmonic, at Γ and transverse, with each degenerate set given once. Stability away from Γ wasn't calculated.", "The remaining notes are on the crystal's structure and ground state.", "Without spin–orbit coupling, the gap in r²SCAN+rVV10 of a compound of Pb, Bi or Po can be far wider than the real one, as it is in PbTe and Bi₂Te₃.", "With spin–orbit coupling a gap in r²SCAN+rVV10 is usually too narrow, so it needn't be nearer the real one than the gap without."], "caution": "Some of these results are doubtful; see the notes after them.", "structure": {"cell": {"a": 5.196, "c": 8.036}, "sites": [["Sr", "1a", 0, 0, 0], ["Ca", "2d", "1/3", "2/3", 0.3542], ["Bi", "2d", "1/3", "2/3", 0.765]], "relaxed_in": "r²SCAN+rVV10", "starting_structure": "a calculated one from the Alexandria database"}, "values": {"static_permittivity": 13.2, "electronic_permittivity": 8.02, "ionic_permittivity": 5.23, "refractive_index": 2.83, "principal_refractive_indices": [2.787, 2.787, 2.921], "birefringence": 0.133, "reflectance_below_the_gap": 0.229, "electronic_polarisability_Å3_per_formula_unit": 31.4, "static_permittivity_tensor": [[12.4, 0, 0], [0, 12.4, 0], [0, 0, 14.9]], "electronic_permittivity_tensor": [[7.77, 0, 0], [0, 7.77, 0], [0, 0, 8.53]], "born_charges_e": [{"site": "Sr", "mean": 2.26, "tensor": [[2.42, 0, 0], [0, 2.42, 0], [0, 0, 1.95]]}, {"site": "Ca", "mean": 1.75, "tensor": [[1.67, 0, 0], [0, 1.67, 0], [0, 0, 1.9]]}, {"site": "Bi", "mean": -2.88, "tensor": [[-2.88, 0, 0], [0, -2.88, 0], [0, 0, -2.87]]}], "infrared_active_frequencies_cm-1": [91, 100, 157, 167], "permittivity_that_each_adds": [1.85, 1.78, 0.36, 1.24], "other_optical_frequencies_cm-1": [58, 75, 158, 183], "highest_polar_longitudinal_frequency_cm-1": 188}, "ground_state": {"method": "r²SCAN+rVV10", "program": "dft", "energy_above_hull_meV_per_atom": 0, "magnetic_order": "none"}, "notes_on_the_results": {"notes": ["The least direct gap is only 1.48 eV in r²SCAN+rVV10, whose gaps are usually too narrow, and spin–orbit coupling is left out, so the electronic permittivity and the figures that follow from it may be far off.", "Of the 5.23 that the ions add to the mean permittivity, 1.85 comes from the vibration at 91 cm⁻¹ (kinetic energy 85% Sr and 14% Bi), 1.78 from that at 100 cm⁻¹ (63% Sr, 26% Bi and 11% Ca) and 1.24 from that at 167 cm⁻¹ (85% Ca and 15% Bi). The polar vibrations' mean frequency, weighted by what each adds and taken over inverse squares, is 106 cm⁻¹.", "The lowest optical vibration's kinetic energy is 92% Bi, and the highest one's 92% Ca.", "The structure's symmetry forbids piezoelectricity."]}, "run_times": {"this_property": ["r²SCAN+rVV10 finite-difference Γ-point phonons with their ground state (5 atoms, 144 k-points): 22 s on 16 vCPUs (AMD EPYC).", "r²SCAN DFPT permittivity and Born charges with their ground state (5 atoms, 144 k-points, 486-point k-mesh for the density and further k-points of its own for the field's response): 27 s on 16 vCPUs (AMD EPYC).", "Together these used 13 vCPU-minutes."]}}